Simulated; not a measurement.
{"formula": "Ta2PdSe7", "space_group": "C2/m", "property": "electric field gradients and quadrupole couplings", "method": {"name": "r²SCAN+rVV10", "program": "dft", "known_error": "In our tests on 74 crystals, 83 quadrupole couplings of various elements lay typically 10% from the measured ones, and within 25% four times in five, though small ones can be far off."}, "notes": ["The gradients are for atoms at rest. Vzz is the tensor's principal value of largest size. A coupling is the size of eQVzz/h, for the isotope's tabulated quadrupole moment Q (Stone, IAEA, INDC(NDS)-0833, 2021). A site's number counts its element's sites in the structure's order.", "Spin–orbit coupling is left out, which can move the gradients at and beside Ta. In our tests it moved some heavy elements' by next to nothing, and Bi's in Bi₂Se₃ by over half."], "caution": "Some of these results are doubtful; see the notes after them.", "values": {"sites": {"Pd": {"Vzz_1e21_V_per_m2": null}, "Ta1": {"Vzz_1e21_V_per_m2": -18.4, "asymmetry": 0.15, "Vzz_axis": "at 43° to its shortest bond (to Se)", "isotope": "181Ta", "quadrupole_coupling_size_MHz": 1411, "highest_NQR_line_MHz": 302}, "Ta2": {"Vzz_1e21_V_per_m2": -5.71, "asymmetry": 0.1, "Vzz_axis": "towards a neighbouring Se", "isotope": "181Ta", "quadrupole_coupling_size_MHz": 437, "highest_NQR_line_MHz": 93.6}, "Se1": {"Vzz_1e21_V_per_m2": 19.0, "asymmetry": 0.03}, "Se2": {"Vzz_1e21_V_per_m2": 38.4, "asymmetry": 0.14}, "Se3": {"Vzz_1e21_V_per_m2": -5.71, "asymmetry": 0.17}, "Se4": {"Vzz_1e21_V_per_m2": -20.5, "asymmetry": 0.3}, "Se5": {"Vzz_1e21_V_per_m2": -8.8, "asymmetry": 0.86}, "Se6": {"Vzz_1e21_V_per_m2": 13.6, "asymmetry": 0.21}, "Se7": {"Vzz_1e21_V_per_m2": -19.8, "asymmetry": 0.21}}}, "structure": {"cell": {"a": 14.107, "b": 3.54, "c": 18.972, "beta": 109.07}, "sites": [["Pd", "4i", 0.1888, 0, 0.2118], ["Ta", "4i", 0.2702, 0, 0.9087], ["Ta", "4i", 0.3476, 0, 0.6003], ["Se", "4i", 0.0248, 0, 0.419], ["Se", "4i", 0.0677, 0, 0.2965], ["Se", "4i", 0.1412, 0, 0.9895], ["Se", "4i", 0.2349, 0, 0.6938], ["Se", "4i", 0.2991, 0, 0.4481], ["Se", "4i", 0.3481, 0, 0.1694], ["Se", "4i", 0.422, 0, 0.8705]], "relaxed_in": "r²SCAN+rVV10", "starting_structure": "a guess, made by putting other elements into another crystal's structure, and relaxing or resizing it with learned potentials"}, "ground_state": {"method": "r²SCAN+rVV10", "program": "dft", "energy_above_hull_meV_per_atom": 9, "magnetic_order": "none"}, "notes_on_the_results": {"notes": ["In 10²¹ V/m², Vzz comes out as −3.52 (asymmetry 0.61) at Pd. That isn't given as a value, since it's what is left of large parts that cancel, on which our codes have disagreed.", "By Löwdin's projections, Ta1's d orbitals hold 3.73 electrons, and dxy + dx²−y² − (dxz + dyz)/2 − dz² is −0.13, with z along the axis of Vzz; Ta2's d orbitals hold 3.77 electrons, and dxy + dx²−y² − (dxz + dyz)/2 − dz² is −0.15, with z along the axis of Vzz. These counts move charge from anions to cations, so they compare only between sites with like neighbours, and to about 0.03 electron. A positive imbalance makes Vzz more positive, but uneven p orbitals, which aren't counted, often outweigh it.", "At Se1, Se2, Se3, Se4, Se5, Se6 and Se7, a coarser mesh of k-points may change the gradient by up to a quarter, or by 0.04 × 10²¹ V/m² where it is small.", "Where the asymmetry is near 1, Vzz's sign and axis say little."]}, "run_times": {"this_property": ["r²SCAN+rVV10 single point with electric field gradients, 2 runs (20 atoms): 35 s (432 k-points) and 54 s (216 k-points) on 16 vCPUs.", "r²SCAN+rVV10 single point (20 atoms, 216 k-points): 73 s on 16 vCPUs (Intel Xeon).", "Together these used 43 vCPU-minutes."]}}